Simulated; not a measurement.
{"formula": "Li3ReO4", "space_group": "P2/c", "property": "relaxed structure and formation energy", "method": {"name": "r²SCAN", "program": "dft", "known_error": "On oxides and halides in our tests, it missed measured formation enthalpies by 0.07 eV per atom and volumes by 1% on average. Its competing phases and elements may have used any of our builds. Put on one zero, their energies agreed within 0.13 meV per atom in nine of ten, but about one magnetic run in fifty ended in another state."}, "notes": ["A learned potential took the relaxation's first steps, and DFT finished it. No distortion of lower symmetry was looked for, except any that an order of spins or orbitals brings, so the crystal may be unstable against one.", "The values with spin–orbit coupling rest on a further run, with no atom moved. All the others leave it out.", "The hull is built from a list of measured and predicted phases of these elements, in the same method. Most of those were relaxed by a learned potential and then loosely by DFT, which in a few left the potential's cell as it was.", "In our tests the cohesive energies of 22 transition metals missed by 0.4 eV per atom on average, and a compound carries its elements' errors in proportion.", "A label such as Li1 counts that element's sites, in the structure's order.", "The formation energy is relative to bcc Li, hcp Re and O₂ molecules.", "Our list of phases has no other structure of this formula, so none was compared."], "caution": "Some of these results are doubtful; see the notes after them.", "values": {"formation_energy_eV_per_atom": -2.027, "energy_above_hull_meV_per_atom": 31, "cohesive_energy_eV_per_atom": 4.98, "band_gap_eV": 0.3, "gap_is_direct": false, "least_direct_gap_eV": 0.49, "density_g_per_cm3": 6.6, "volume_Å3_per_atom": 8.52, "magnetic_order": "none", "formation_energy_with_spin_orbit_eV_per_atom": -2.019, "band_gap_with_spin_orbit_eV": 0.25, "least_direct_gap_with_spin_orbit_eV": 0.42, "dimensions_of_bonding": 3, "is_polar": false, "nearest_neighbours_Å": {"Re–O": 1.89, "Li–O": 1.97}, "neighbours": {"Li1": "6 O (4 at 2.08 and 2 at 2.24 Å) [LiO₆ octahedron, angles 80 to 101°]", "Li2": "6 O (2 at 1.97, 2 at 2.00 and 2 at 2.17 Å) [LiO₆ octahedron, uneven bonds, angles 84 to 107°]", "Li3": "6 O (2 at 2.00, 2 at 2.02 and 2 at 2.12 Å) [LiO₆ octahedron, angles 81 to 98°]", "Re": "6 O (2 at 1.89, 2 at 2.01 and 2 at 2.05 Å) and 2 Re at 2.71 Å [ReO₆ octahedron, angles 85 to 96°]", "O1": "4 Li at 2.00 to 2.17 Å and 2 Re at 2.01 and 2.05 Å", "O2": "1 Re at 1.89 Å and 5 Li at 1.97 to 2.24 Å"}, "shortest_distances_of_other_pairs_Å": {"Li–Li": 2.64, "Li–Re": 2.83}, "lowest_mixture_of_other_formulas": [{"formula": "Li5ReO6", "space_group": "C2/m", "share_of_atoms": 0.818, "formation_energy_eV_per_atom": -2.145, "structure_is_from": "the Materials Project"}, {"formula": "Li3Re3O8", "space_group": "R3m", "share_of_atoms": 0.159, "formation_energy_eV_per_atom": -1.903, "structure_is_from": "our own calculations"}, {"formula": "Re", "share_of_atoms": 0.023}], "energy_above_that_mixture_meV_per_atom": 31}, "structure": {"cell": {"a": 5.185, "b": 5.809, "c": 4.776, "beta": 108.61}, "sites": [["Li", "2e", 0, 0.1146, 0.25], ["Li", "2e", 0, 0.6389, 0.25], ["Li", "2f", 0.5, 0.9024, 0.25], ["Re", "2f", 0.5, 0.3891, 0.25], ["O", "4g", 0.2523, 0.3667, 0.5077], ["O", "4g", 0.2734, 0.1586, 0.0173]], "relaxed_in": "r²SCAN", "before_relaxation": {"source": "a calculated one from the Alexandria database", "space_group": "P2/c", "cell": {"a": 5.268, "b": 5.897, "c": 4.853, "beta": 108.7}, "sites": [["Li", "2e", 0, 0.1141, 0.25], ["Li", "2e", 0, 0.6359, 0.25], ["Li", "2f", 0.5, 0.901, 0.25], ["Re", "2f", 0.5, 0.389, 0.25], ["O", "4g", 0.2534, 0.3671, 0.5075], ["O", "4g", 0.2731, 0.159, 0.0174]]}}, "notes_on_the_results": {"notes": ["With a gap as narrow as this crystal's, r²SCAN can put the wrong valley lowest, as it does in Ge.", "Through its 6 O, Li1 shares edges with 10 Li and 2 Re, and corners with 2 Li (Li–O–Li 162°) and 4 Re. Through its 6 O, Li2 shares edges with 8 Li and 4 Re, and corners with 4 Li (Li–O–Li 169 to 179°) and 2 Re. Through its 6 O, Li3 shares edges with 8 Li and 4 Re, and corners with 6 Li (Li–O–Li 162 to 179°). Through its 6 O, Re shares edges with 10 Li and 2 Re, and corners with 6 Li.", "The relaxed crystal is itself among the listed phases, one from Alexandria.", "No lower state came from starting with parallel or opposed spins.", "The band gap is indirect, from the zone-boundary point k = (0, 0.5, 0) to Γ. The least direct gap lies at the zone-boundary point k = (0, 0.5, 0). Here k is in the reciprocal axes of the conventional cell.", "In r²SCAN, a gap as narrow as this crystal's is often half the real one, or less."]}, "run_times": {"relaxation_and_ground_state": ["The learned potential PET-MAD, first guess at the structure, which DFT may not use (16 atoms): 20 s on 4 vCPUs (AMD EPYC).", "r²SCAN single point, 3 runs (16 atoms): from 9 s (90 k-points) to 13 s (72 k-points, spin-polarised) on 4 vCPUs (Intel Xeon), summing to 34 s.", "r²SCAN single point, 4 runs (16 atoms): from 8 s (320 k-points) to 15 s (144 k-points, spin-polarised, light settings) on 16 vCPUs (Intel Xeon), summing to 47 s.", "r²SCAN relaxation (16 atoms, 144 k-points, 11 steps): 7 s on 16 vCPUs (AMD EPYC).", "r²SCAN single point with band energies (16 atoms, 180 k-points, bands at 273 k-points): 6 s on 16 vCPUs (AMD EPYC).", "r²SCAN single point with band energies (16 atoms, 180 k-points, bands at 10 k-points): 19 s on 4 vCPUs (Intel Xeon).", "r²SCAN+SOC single point with band energies (16 atoms, 90 k-points, bands at 12 k-points): 10 s on 16 vCPUs (Intel Xeon).", "Together these used 24 vCPU-minutes."]}}